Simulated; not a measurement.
{"formula": "Co3GaN", "space_group": "Pm-3m", "property": "optical response and colour of a metal", "method": {"name": "r²SCAN", "program": "dft", "known_error": "In our tests on 21 metals, its reflectance near 633 nm missed the measured one by 4 percentage points in the median, but by 19 to 28 in copper, TiN and AuAl₂, and in an earlier test by 38 in VN."}, "notes": ["The spectrum is that of independent particles, without local fields or spin–orbit coupling. The free electrons' damping isn't calculated, but taken as 0.1 eV. The transitions between bands are smeared by 0.1 eV, and their lifetimes, which would smooth peaks and dips, are left out.", "A reflectance is a flat surface's at normal incidence, and the colour is that of its mirror reflection in daylight. They and ε are means over polarisations. The film is free-standing and has that mean ε, and the sunlight is AM1.5G. The sphere is far smaller than the wavelength, and a value for a range is a mean over photon energy. The dip is the lowest clear local minimum from 390 to 750 nm, and its place is only rough.", "These are the figures of the magnetic order that is given, and can change much with that order. The plasma energy and colour can be far off if the moments are false.", "The lowest plasmon is taken as the first energy at which ε₁ rises through zero with an ε₂ under 2, or under 5 if that zero is sharp. The strongest peak of energy loss can lie far higher. Over 8 eV ε₁ often grazes zero, so the plasmon can be many eV wide, and another zero could have counted. Its energy hasn't been tested against measurement.", "The remaining notes are on the crystal's structure and ground state.", "r²SCAN can give a metal moments that are too large, or that the real one lacks, and can choose the wrong order.", "r²SCAN puts the magnetic metals Cr, Fe and Co too low in energy beside many of their compounds, so this crystal's energy above the hull may be too high."], "values": {"unscreened_plasma_energy_of_free_electrons_eV": 3.09, "lowest_plasmon_eV": 16.38, "interband_onset_eV": null, "reflectance_percent": {"450 nm": 40, "550 nm": 45, "633 nm": 51, "650 nm": 51}, "permittivity_at_633_nm": {"ε1": 2.8, "ε2": 19}, "dip_in_reflectance": {"wavelength_nm": 420, "reflectance_percent": 38}, "interband_ε2": {"0.5 eV": 22, "0.75 eV": 15, "1 eV": 16, "1.25 eV": 21, "1.5 eV": 29, "2 eV": 19, "3 eV": 11, "5 eV": 17}, "colour_CIELAB": {"L*": 74, "a*": 2, "b*": 6, "C*": 6}, "sunlight_absorbed_by_an_opaque_piece_percent": 51, "daylight_through_a_10_nm_film_percent": 29, "absorption_of_a_small_sphere_in_water_um2_per_um3": {"400 to 700 nm": 14, "700 to 1350 nm": 3.9}, "mean_interband_ε2_from_800_to_2500_nm": 20}, "structure": {"cell": {"a": 3.722}, "sites": [["Co", "3c", 0, 0.5, 0.5], ["Ga", "1a", 0, 0, 0], ["N", "1b", 0.5, 0.5, 0.5]], "relaxed_in": "r²SCAN", "starting_structure": "a calculated one from the Alexandria database"}, "ground_state": {"method": "r²SCAN", "program": "dft", "energy_above_hull_meV_per_atom": 180, "magnetic_order": "ferromagnetic"}, "notes_on_the_results": {"notes": ["The mean ε₁ first rises through zero at 0.66 eV, but with an ε₂ of 20 that is too damped to count as a plasmon. The lowest zero that is sharp, or has little loss, is the plasmon at 16.38 eV.", "Up to 8 eV, the mean ε₂ of the transitions between bands has local peaks of 29 at 1.5 eV and 19 at 5.2 eV. It is already over 1 at 0.3 eV, the lowest energy that is looked at, so no onset is given. A clear window, in which it stays under 1 just above the plasmon, is looked for only where the plasmon lies under 5 eV.", "Between 0.5 and 5 eV, a small sphere of it in water absorbs with its most prominent peak at 2.75 eV, where its cross-section for each volume is 19 μm² per μm³ and ε is 3.0 + 11i. By 5 eV that cross-section has risen further, to 29. The sphere's plasmon needs ε₁ near −3.5 and a small ε₂."]}, "run_times": {"this_property": ["r²SCAN single point with independent-particle optics (5 atoms, 13×13×13 k-mesh, 71 bands, k·p interpolation between the k-points, spin-polarised): 59 s on 4 vCPUs (AMD EPYC)."]}}